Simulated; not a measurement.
{"formula": "VGe2", "space_group": "P6_422", "property": "magnetic moments under pressure", "method": {"name": "r²SCAN, from cells of slightly less and more volume with the shape and atoms relaxed, at 0 K", "program": "dft", "known_error": "In our tests of r²SCAN on three strongly magnetic metals, the net moment's fall with pressure was within 12% of the measured one in two of them, but three times too small in YFe₂, and in 29 crystals whose d ln m/d ln V was 1 or more, another meta-GGA found no magnetic order in half, and typically differed by a factor of two in the rest."}, "caution": "The crystal's structure or ground state is in some doubt; see the notes after the results.", "structure": {"cell": {"a": 4.775, "c": 6.582}, "sites": [["V", "3c", 0.5, 0, 0], ["Ge", "6i", 0.1662, 0.3324, 0]], "relaxed_in": "r²SCAN", "starting_structure": "a guess, made by putting other elements into another crystal's structure, and relaxing or resizing it with learned potentials"}, "values": {"log_moment_slope_with_log_volume": 3.68, "hydrostatic_bulk_modulus_GPa": 143}, "ground_state": {"method": "r²SCAN", "program": "dft", "energy_above_hull_meV_per_atom": 95, "magnetic_order": "ferromagnetic"}, "notes_on_the_results": {"notes": ["With 2% less and more volume (steps of 0.02 in ln V), and the shape and atoms relaxed, in the same magnetic order, the pressure changes by +3.00 and −2.72 GPa, which is a bulk modulus of 143 GPa. Each 1% of volume changes a by 0.37% and c by 0.27%.", "The integral of the spin density's size, which is 0.18 μB per atom, changes by −6.86% when squeezed and by +7.86% when stretched, so d ln m/d ln V is 3.68. The net moment changes by −0.021 and +0.024 μB per formula unit.", "The remaining notes are on the crystal's structure and ground state.", "Learned potentials relaxed some other structures of this formula and put them higher, and DFT didn't calculate them, so one may still be lower.", "DFT often gives a metal weak moments that the real one lacks, so this one's may not be real."]}, "run_times": {"this_property": ["r²SCAN relaxation in a fixed cell, 5 runs (9 atoms, 968 k-points, spin-polarised): from 12 s (1 step) to 23 s (2 steps) on 16 vCPUs (AMD EPYC), summing to 96 s."]}}